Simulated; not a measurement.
{"formula": "Ca3AgGa3Ge2", "space_group": "P-62m", "property": "Bader charges", "method": {"name": "r²SCAN, with Bader's analysis of the density", "program": "our DFT code", "known_error": "In our tests on over 100 crystals, our DFT code's and VASP's mean charges of an element differed by 0.01 e in the median, and by about 0.3 e at most, in perchlorates, where our DFT code's match a calculation with all the electrons."}, "notes": ["A Bader charge is not an oxidation state: in a salt it's usually smaller, and in an alloy it also counts how the atoms share the space.", "Our own script averages the atoms' charges, and gives any maximum of the density on a bond between two like atoms of a non-metal or metalloid to those atoms.", "Electrons between the atoms, as in an electride, count as an atom's unless the density has a maximum there."], "structure": {"cell": {"a": 7.036, "c": 4.406}, "sites": [["Ca", "3f", 0.4253, 0, 0], ["Ag", "1a", 0, 0, 0], ["Ga", "3g", 0.7578, 0, 0.5], ["Ge", "2d", "1/3", "2/3", 0.5]], "relaxed_in": "r²SCAN", "starting_structure": "a calculated one from the Alexandria database"}, "values": {"mean_charges_e": {"Ca": 1.35, "Ag": -0.83, "Ga": -0.19, "Ge": -1.33}, "mean_basin_volumes_Å3": {"Ca": 13.9, "Ag": 24.2, "Ga": 21.4, "Ge": 29.4}}, "ground_state": {"method": "r²SCAN", "program": "our DFT code", "energy_above_hull_meV_per_atom": 29, "magnetic_order": "none"}, "run_times": {"this_property": ["Our DFT code, r²SCAN single point with Bader charges (9 atoms, 539 k-points): 29 s on 4 vCPUs (AMD EPYC)."]}}